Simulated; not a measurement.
{"formula": "LiAl5Se8", "space_group": "P-42m", "property": "relaxed structure and formation energy", "method": {"name": "r²SCAN+rVV10", "program": "dft"}, "notes": ["A learned potential took the relaxation's first steps, and DFT finished it. No distortion of lower symmetry was looked for, except any that an order of spins or orbitals brings, so the crystal may be unstable against one.", "The hull is built from a list of measured and predicted phases of these elements, in the same method. Most of those were relaxed by a learned potential and then loosely by DFT, which in a few left the potential's cell as it was.", "A label such as Al1 counts that element's sites, in the structure's order.", "The formation energy is relative to bcc Li, fcc Al and trigonal Se.", "The gap in r²SCAN+rVV10 is typically 20 to 30% too narrow, by our tests."], "values": {"formation_energy_eV_per_atom": -1.056, "energy_above_hull_meV_per_atom": 12, "cohesive_energy_eV_per_atom": 4.05, "band_gap_eV": 2.24, "gap_is_direct": false, "least_direct_gap_eV": 2.57, "density_g_per_cm3": 3.81, "volume_Å3_per_atom": 24.08, "magnetic_order": "none", "dimensions_of_bonding": 3, "is_polar": false, "nearest_neighbours_Å": {"Al–Se": 2.36, "Li–Se": 2.51}, "neighbours": {"Li": "4 Se at 2.51 Å [LiSe₄ tetrahedron, angles 105 to 112°]", "Al1": "4 Se at 2.40 Å [AlSe₄ tetrahedron, angles 107 to 115°]", "Al2": "4 Se (2 at 2.36 and 2 at 2.46 Å) [AlSe₄ tetrahedron, angles 103 to 112°]", "Se1": "3 Al (1 at 2.40 and 2 at 2.46 Å)", "Se2": "2 Al at 2.36 Å and 1 Li at 2.51 Å"}, "shortest_distances_of_other_pairs_Å": {"Al–Al": 3.84, "Li–Al": 3.96}, "lowest_mixture_of_other_formulas": [{"formula": "Al2Se3", "space_group": "Pnma", "share_of_atoms": 0.714, "formation_energy_eV_per_atom": -0.996, "structure_is_by_analogy": true}, {"formula": "LiAlSe2", "space_group": "Pna2_1", "share_of_atoms": 0.286, "formation_energy_eV_per_atom": -1.247, "structure_is_from": "the Materials Project"}], "energy_above_that_mixture_meV_per_atom": 12}, "structure": {"cell": {"a": 5.43, "c": 11.436}, "sites": [["Li", "1a", 0, 0, 0], ["Al", "1b", 0.5, 0.5, 0.5], ["Al", "4m", 0, 0.5, 0.2524], ["Se", "4n", 0.237, 0.237, 0.3864], ["Se", "4n", 0.2601, 0.2601, 0.8668]], "relaxed_in": "r²SCAN+rVV10", "before_relaxation": {"source": "a calculated one, made by putting other elements into a structure from the Materials Project or the Crystallography Open Database and relaxing it with the learned potential PET-OMat", "space_group": "P-42m", "cell": {"a": 5.496, "c": 11.706}, "sites": [["Li", "1a", 0, 0, 0], ["Al", "1b", 0.5, 0.5, 0.5], ["Al", "4m", 0, 0.5, 0.2553], ["Se", "4n", 0.2373, 0.2373, 0.3875], ["Se", "4n", 0.2576, 0.2576, 0.8621]]}}, "notes_on_the_results": {"notes": ["Through its 4 Se, Li shares corners with 8 Al. Through its 4 Se, Al1 shares corners with 8 Al (Al–Se–Al 108°). Through its 4 Se, Al2 shares corners with 2 Li and 6 Al (Al–Se–Al 103 to 109°).", "The Al₂Se₃ in the mixture lies 5 meV per atom below a measured form, which is in space group Cc (COD 2310488).", "Another structure of this formula, one from Alexandria in space group F-43m, lies 13 meV per atom above the crystal.", "No moments survive from a start with parallel spins.", "The band gap is indirect, from A to Γ. The least direct gap lies at Γ."], "on_the_method": {"known_error": "On compounds with a large volume per atom in our tests, it missed measured formation enthalpies by 0.06 eV per atom and volumes by 1.7% on average. Its competing phases and elements may have used any of our builds. Put on one zero, their energies agreed within 0.13 meV per atom in nine of ten, but about one magnetic run in fifty ended in another state."}}, "run_times": {"relaxation_and_ground_state": ["The learned potential PET-MAD, first guess at the structure, which DFT may not use (14 atoms): 10 s on 4 vCPUs (Intel Xeon).", "r²SCAN+rVV10 single point, 2 runs (14 atoms): 15 s (32 k-points, spin-polarised) and 32 s (128 k-points) on 4 vCPUs.", "r²SCAN+rVV10 relaxation (14 atoms, 32 k-points, 5 steps): 12 s on 4 vCPUs (AMD EPYC).", "r²SCAN+rVV10 single point with band energies (14 atoms, 32 k-points, bands at 43 k-points): 10 s on 16 vCPUs (Intel Xeon).", "r²SCAN+rVV10 single point with band energies, 2 runs (14 atoms, 32 k-points): 8 s (bands at 15 k-points) and 16 s (bands at 6 k-points) on 4 vCPUs.", "Together these used 8.9 vCPU-minutes."]}}